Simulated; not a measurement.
{"formula": "Ba2AlRuO6", "space_group": "Fm-3m", "property": "refractive index and optical absorption", "method": {"name": "r²SCAN by independent particles, moved to HSE06's gap, without excitons, local fields, phonons or spin–orbit coupling", "program": "dft", "known_error": "We have no test on magnets, and in our tests on 54 other crystals with direct gaps over 1.2 eV, it missed the refractive index measured below the gap by 3% on average."}, "notes": ["The onsets share the error of HSE06's gap. In our one test on a magnet of a 4d or 5d metal HSE06's gap was about 2 eV wider than the measured one, and in 44 magnetic insulators of 3d metals it missed by 0.7 eV on average.", "The remaining notes are on the crystal's structure and ground state.", "r²SCAN can choose the wrong magnetic order, or give one to a crystal that really has none."], "caution": "Some of these results are doubtful; see the notes after them.", "structure": {"cell": {"a": 7.894}, "sites": [["Ba", "8c", 0.25, 0.25, 0.25], ["Al", "4a", 0, 0, 0], ["Ru", "4b", 0.5, 0.5, 0.5], ["O", "24e", 0.2485, 0, 0]], "relaxed_in": "r²SCAN", "starting_structure": "a calculated one from the Alexandria database"}, "values": {"refractive_index_at_long_wavelengths": 2.42, "electronic_permittivity": 5.87, "refractive_index_at_589_nm": 2.71, "abbe_number": null, "onset_of_direct_absorption_at_1_per_μm_eV": 2.61, "onset_above_band_gap_eV": 0.61, "onset_of_direct_absorption_at_10_per_μm_eV": 2.69, "direct_absorption_at_589_nm_per_μm": 0, "efficiency_of_an_ideal_solar_cell_0.5_μm_thick_by_direct_absorption_percent": 9.3}, "ground_state": {"method": "r²SCAN", "program": "dft", "energy_above_hull_meV_per_atom": 28, "magnetic_order": "antiferromagnetic"}, "notes_on_the_results": {"notes": ["Every transition is moved up by 1.17 eV, which makes the least direct gap 2.11 eV, as in HSE06. The band gap in HSE06 is 2.00 eV, and without phonons nothing is absorbed between the two.", "The transition across r²SCAN's least direct gap is forbidden or nearly so: its Kane energy 2|p|²/m is under 0.01 eV. The first transition at that point whose mean Kane energy is 1 eV or more lies 1.10 eV higher.", "Direct absorption that is under 1 per μm, but can still matter in a thick piece, begins at the least direct gap of 2.11 eV.", "The polarisations' onsets lie close together: their spread, from where one reaches 1 per μm to where all do, is 0.06 eV.", "Up to 9 eV, the mean ε₂, smoothed, has 5 peaks, of which the lowest in energy and the most prominent are 7.9 at 2.8 eV, 7.0 at 4.0 eV, 4.5 at 7.3 eV and 3.9 at 8.1 eV.", "The mean index rises by 0.5433 from 656 to 486 nm, for an Abbe number of 3.2, which doesn't count, since the crystal absorbs at or near those wavelengths.", "Sunlight (AM1.5G) offers 14.7 mA/cm² above the band gap of 2.00 eV, of which a film 500 nm thick on a mirror, with no reflection at its front, absorbs 6.0 by direct transitions. With only the radiative loss of a perfect absorber with that gap, a film's efficiency would be 9.3%. That is as uncertain as the absorption near the edge.", "The shift exceeds the gap that it corrects, so the strength of the absorption near the edge is uncertain. Where that absorption is strong, the index is uncertain too, even at long wavelengths. In a magnet one shift for all transitions is crude, and those within an ion's own shell, which colour many such crystals, are missing. Its magnetic order, with its orbitals, has less symmetry than the given structure, and so adds to any difference between polarisations. Domains, or warmth, would average that part out.", "The order of its spins splits polarisations that the given structure makes alike, so the spread of the onsets is unsure, and the birefringence may owe something to that order.", "The remaining notes are on the crystal's structure and ground state.", "The crystal lies 28 meV per atom above another structure of this formula, one from our own calculations in space group P-3m1.", "Without a U, the gap in r²SCAN of a compound with moments on an open d shell can be several times too narrow.", "The ground state leaves out spin–orbit coupling, which is strong on Ru, and can change or remove the moments, and with them the order and any gap."]}, "run_times": {"this_property": ["HSE06 single point with band energies (20 atoms, 32 k-points, bands at 2 k-points, spin-polarised): 45 s on 16 vCPUs (AMD EPYC).", "r²SCAN single point with independent-particle optics (20 atoms, 150 k-points, 86 empty bands, spin-polarised): 24 min on 4 vCPUs (AMD EPYC).", "r²SCAN single point with independent-particle optics (20 atoms, 150 k-points, 1 k-point for the optics, 56 empty bands, spin-polarised): 25 s on 16 vCPUs (AMD EPYC).", "Together these used 1.9 vCPU-hours."]}}